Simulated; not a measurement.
{"formula": "LaZnGaAl2", "space_group": "I-4m2", "property": "electric field gradients and quadrupole couplings", "method": {"name": "r²SCAN", "program": "dft", "known_error": "In our tests on 74 crystals, 83 quadrupole couplings of various elements lay typically 10% from the measured ones, and within 25% four times in five, though small ones can be far off."}, "notes": ["The gradients are for atoms at rest. Vzz is the tensor's principal value of largest size. A coupling is the size of eQVzz/h, for the isotope's tabulated quadrupole moment Q (Stone, IAEA, INDC(NDS)-0833, 2021)."], "caution": "Some of these results are doubtful; see the notes after them.", "values": {"sites": {"La": {"Vzz_1e21_V_per_m2": 3.79, "asymmetry": 0.0, "isotope": "139La", "quadrupole_coupling_size_MHz": 18.9, "highest_NQR_line_MHz": 4.05}, "Zn": {"Vzz_1e21_V_per_m2": -5.03, "asymmetry": 0.0, "isotope": "67Zn", "quadrupole_coupling_size_MHz": 14.8, "highest_NQR_line_MHz": 4.45}, "Ga": {"Vzz_1e21_V_per_m2": -5.93, "asymmetry": 0.0, "isotope": "69Ga", "quadrupole_coupling_size_MHz": 24.5, "highest_NQR_line_MHz": 12.3}, "Al": {"Vzz_1e21_V_per_m2": 0.48, "asymmetry": 0.23, "Vzz_axis": "at right angles to c", "isotope": "27Al", "quadrupole_coupling_size_MHz": 1.69, "highest_NQR_line_MHz": 0.503}}}, "structure": {"cell": {"a": 4.392, "c": 10.587}, "sites": [["La", "2a", 0, 0, 0], ["Zn", "2c", 0, 0.5, 0.25], ["Ga", "2d", 0, 0.5, 0.75], ["Al", "4e", 0, 0, 0.379]], "relaxed_in": "r²SCAN", "starting_structure": "a calculated one from the Open Quantum Materials Database"}, "ground_state": {"method": "r²SCAN", "program": "dft", "energy_above_hull_meV_per_atom": 49, "magnetic_order": "none"}, "notes_on_the_results": {"notes": ["By Löwdin's projections, Al's p orbital along the axis of Vzz holds 0.73 electrons, and the two across it 0.87 each on average. These counts move charge from anions to cations, so they compare only between sites with like neighbours, and to about 0.03 electron. In our tests an imbalance of under 0.2 electron followed the gradient poorly.", "At La, Zn and Ga, a coarser mesh of k-points may change the gradient by up to a quarter, or by 0.04 × 10²¹ V/m² where it is small."]}, "run_times": {"this_property": ["r²SCAN single point with electric field gradients, 2 runs (5 atoms): 22 s (1,944 k-points) and 35 s (4,000 k-points) on 4 vCPUs (AMD EPYC).", "r²SCAN single point (5 atoms, 864 k-points): 17 s on 4 vCPUs (AMD EPYC).", "Together these used 4.9 vCPU-minutes."]}}